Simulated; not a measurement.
{"formula": "C11H18N2O3S2", "space_group": "P-1", "property": "orbital make-up of the electronic states", "method": {"name": "r²SCAN+rVV10, with Löwdin's projections of the states", "program": "our DFT code", "known_error": "In our tests on 61 crystals, our DFT code and VASP agreed within 0.05 eV on a centre and 1 point on a share nine times in ten, but another choice of orbitals often changes a share by 10 to 60% of itself, and typically moves a centre by 0.1 eV, or by 0.3 for an early metal's d and 0.7 for a metal's p."}, "notes": ["Our DFT code projects the states on free atoms' orbitals, made orthogonal by Löwdin's method, and our own script averages over energy, so counts and shares are approximate.", "A shell's centre is the mean energy of the middle 80% of its filled states, over all its element's atoms, and its marks are the means around their 10% and 90% points. Its count includes its share of the bonds, so a formally empty shell has one too.", "What a shell has below the lowest energy that is counted, as in the 2s bands of N, O and F, is left out, so its count can be short.", "Energies are from the valence-band top, and states are counted down to −12 eV. A shell may have gaps between its marks, so its centre is a mean and needn't be a level. Weight in a distant band can pull a mark far out, and the centre too.", "The shares of the highest filled and the lowest empty state are means over any states that are degenerate with them. Those within 0.3 eV can differ, since a flatter band nearby can outweigh that state.", "The rest of the states lies in shells that aren't named, such as most elements' outer s, or in no orbital, as between the atoms.", "The remaining notes are on the crystal's structure and ground state.", "In a crystal of molecules, the gap in r²SCAN+rVV10 was typically 35 to 45% narrower than by G₀W₀ in our tests."], "values": {"filled_shells": {"C 2p": {"electrons_per_atom": 2.6, "centre_eV": -5.74, "lower_mark_eV": -8.9, "upper_mark_eV": -3.1}, "H 1s": {"electrons_per_atom": 0.6, "centre_eV": -5.61, "lower_mark_eV": -9.2, "upper_mark_eV": -3.1}, "O 2p": {"electrons_per_atom": 4.4, "centre_eV": -4.63, "lower_mark_eV": -8.4, "upper_mark_eV": -1.9}, "N 2p": {"electrons_per_atom": 3.2, "centre_eV": -5.36, "lower_mark_eV": -9.4, "upper_mark_eV": -1.0}, "S 3p": {"electrons_per_atom": 4.1, "centre_eV": -2.06, "lower_mark_eV": -6.2, "upper_mark_eV": -0.1}}, "shares_within_0.3_eV_of_the_valence_band_top_percent": {"S 3p": 90, "C 2p": 4, "O 2p": 2, "N 2p": 1, "H 1s": 1, "the rest": 3}, "shares_within_0.3_eV_of_the_conduction_band_bottom_percent": {"C 2p": 46, "S 3p": 14, "O 2p": 13, "N 2p": 9, "H 1s": 8, "the rest": 11}, "shares_of_the_highest_filled_state_percent": {"S 3p": 89, "C 2p": 3, "N 2p": 3, "O 2p": 1, "H 1s": 1, "the rest": 2}, "shares_of_the_lowest_empty_state_percent": {"C 2p": 43, "S 3p": 22, "N 2p": 14, "H 1s": 6, "O 2p": 1, "the rest": 13}}, "structure": {"cell": {"a": 7.904, "b": 8.159, "c": 11.186, "alpha": 88.56, "beta": 71.46, "gamma": 73.28}, "sites": [["C", "2i", 0.0485, 0.395, 0.3224], ["C", "2i", 0.0672, 0.3271, 0.1926], ["C", "2i", 0.1018, 0.579, 0.8479], ["C", "2i", 0.1539, 0.8968, 0.5974], ["C", "2i", 0.2253, 0.1574, 0.5748], ["C", "2i", 0.237, 0.7023, 0.5738], ["C", "2i", 0.2662, 0.6516, 0.7958], ["C", "2i", 0.3331, 0.1918, 0.9601], ["C", "2i", 0.3622, 0.623, 0.6535], ["C", "2i", 0.3644, 0.7445, 0.1283], ["C", "2i", 0.4548, 0.9412, 0.2438], ["H", "2i", 0.08, 0.19, 0.1921], ["H", "2i", 0.058, 0.5964, 0.9505], ["H", "2i", 0.1095, 0.5625, 0.4937], ["H", "2i", 0.1421, 0.4409, 0.8226], ["H", "2i", 0.1418, 0.1992, 0.5127], ["H", "2i", 0.1421, 0.2059, 0.672], ["H", "2i", 0.2194, 0.789, 0.8248], ["H", "2i", 0.2254, 0.8352, 0.1667], ["H", "2i", 0.3259, 0.6826, 0.4747], ["H", "2i", 0.3515, 0.1968, 0.5434], ["H", "2i", 0.3835, 0.7039, 0.0318], ["H", "2i", 0.3268, 0.9274, 0.311], ["H", "2i", 0.3706, 0.593, 0.8413], ["H", "2i", 0.4151, 0.4852, 0.6258], ["H", "2i", 0.3732, 0.6334, 0.1853], ["H", "2i", 0.4337, 0.0751, 0.2208], ["H", "2i", 0.4317, 0.0931, 0.7164], ["H", "2i", 0.4825, 0.673, 0.6273], ["O", "2i", 0.0105, 0.0262, 0.3653], ["O", "2i", 0.1594, 0.4668, 0.3383], ["O", "2i", 0.2897, 0.972, 0.5665], ["N", "2i", 0.0974, 0.6175, 0.579], ["N", "2i", 0.4979, 0.1702, 0.8691], ["S", "2i", 0.1829, 0.0867, 0.9534], ["S", "2i", 0.2888, 0.3442, 0.0856]], "relaxed_in": "r²SCAN+rVV10", "starting_structure": "a measured one from the Crystallography Open Database"}, "ground_state": {"method": "r²SCAN+rVV10", "program": "our DFT code", "energy_above_hull_meV_per_atom": 167, "magnetic_order": "none"}, "notes_on_the_results": {"notes": ["The remaining notes are on the crystal's structure and ground state.", "Its volume ends 5% smaller than in the measured structure from which it began. The calculation leaves out thermal and zero-point expansion."]}, "run_times": {"this_property": ["Our DFT code, r²SCAN+rVV10 single point with density of states (72 atoms, 48 k-points, 336-point k-mesh for the density of states): 2.8 min on 16 vCPUs (AMD EPYC)."]}}